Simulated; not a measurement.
{"property": "capture of carriers at a defect's level", "host": "wurtzite AlN", "formula": "AlN", "space_group": "P6_3mc", "defect": "Y on a site of Al next to a vacancy of N", "symbol": "Y_Al–v_N", "level": "(+1/0)", "series": ["Capture at the levels of Y_Al–v_N in wurtzite AlN", "Capture at the (+1/0) level of Y_Al in wurtzite AlN, alone and with a neighbouring defect", "Capture at the (+1/0) level of v_N in wurtzite AlN, alone and with a neighbouring defect"], "method": "Every value is calculated by DFT, and not measured, in our plane-wave PAW DFT code. Each is under its method's name: the screened hybrid HSE06; DD-r²SCAN, which is r²SCAN with a share of 1/ε∞ = 0.236 of unscreened exact exchange; the middle-range hybrid HISS; or plain r²SCAN, whose gap is too narrow. The cell has 160 sites, on r²SCAN's lattice, with one mean-value k-point and smooth cutoffs centred on 480 eV (HSE06 and HISS) and 510 eV (DD-r²SCAN and r²SCAN). Each charge's start came from a search of many sites, shapes and spins in r²SCAN and HSE06, on an earlier build. HSE06 relaxed those starts. To find two states that a downhill path joins, one charge's structure is then given the other charge and relaxed. Each method relaxed both states at those spins, and followed each along the line through the minima, with closed shells kept unpolarised. Lower electronic states were searched for at both minima's structures, and not at the other points. The points take a looser SCF tolerance than the default, which moved a test's energy by under 0.2 meV. Where the carrier leaves its orbital on the defect, the difference of the two curves is extended as a straight line. Levels have Kumagai and Oba's correction (Phys. Rev. B 89, 195205), and count from that method's own band edges. The ions beyond the cell are added, as a second vibration that a point charge displaces, to the relaxation energies, Huang–Rhys factors, light, barriers and cross-sections. Cross-sections follow Alkauskas, Yan and Van de Walle (Phys. Rev. B 90, 075202), on each method's anharmonic curves. All take HSE06's electron–phonon coupling with the bands within 26 meV of the edge, uncorrected for the cell's charge, and a point charge's Sommerfeld factor at HSE06's harmonic mean mass. That analysis is by our own code. There is no spin–orbit coupling, dispersion term, vibrational entropy or narrowing of the gap by vibrations.", "lab_check": {"result": "This kind missed most of the marks that were set before it was compared with measurements. Only its levels passed. The figures are HSE06's, mostly for Si, Ge and GaN, and no gate oxide or silicon nitride was checked.", "levels": "Passed in HSE06 and DD-r²SCAN, and missed in the other two. 55 of 57 were found, and missed by 0.13 eV on average (10% of the gap), and by up to 0.67. DD-r²SCAN's missed by 0.13, HISS's by 0.18 and r²SCAN's by 0.28. Differences within a host missed by 0.14 eV, which is 90% of their mean size, though those over 0.2 eV had the right sign in 93% of pairs. The only three in oxides (Ga₂O₃ and ZnO) were all about 0.4 eV too shallow (34 to 71% of their depth). HSE06's gaps of GaN and AlN are 8% too narrow, and the other hybrids' 5 to 16% too wide. Oxides' gaps may be further off.", "relaxation_energies": "Missed. 20 were too large by 0.17 eV on average (53% of the measured mean), as an offset and not a factor, and the other hybrids' were larger still. In GaN about 0.07 eV of that comes from how the measured ones are defined. Changes within a host were good to 28%, and those over 0.1 eV had the right sign in 96% of pairs. Ten phonon energies were 37% too low, largely as they leave out the ions beyond the cell.", "light": "Missed. All 16 energies were too low, by 0.45 eV on average (17%; DD-r²SCAN's missed by 12% and HISS's by 11%) and by up to 1.3 in ZnO, though changes over 0.2 eV within a host all had the right sign. Ten widths in GaN were within 11% on average, but their order was unreliable.", "cross_sections": "Missed badly. 30 of 44 got a value. The 16 that release under three times their relaxation energy were off by a median factor of 10, and by up to 10⁵. The other 14 were off by a median factor of about 6,000, and by up to 10¹⁰ or more, nearly all too low, as were all 7 at attractive centres.", "barriers": "Missed. The cross-sections' own had a value for only 11, which missed by 0.02 eV on average, or as much as their size. Of the 16 classical barriers on the curves, 8 were under 0.1 eV, and the rest were 0.12 to 2.3 eV. So a high barrier or a small cross-section here doesn't show that the real capture is slow."}, "known_error": "A random sample, of 69 levels of 25 defects, was repeated in HSE06 in a cell about twice as large, at one k-point. In gaps over 2 eV the levels moved by 0.3% of the gap on average, the relaxation energies by 1.5% of their mean and the barriers by 5% of theirs. In narrower gaps those were 1.3%, 7% and 27%, the last mostly in a few cases. Cross-sections typically moved under twofold, but at worst by over 10⁵ (in Ge). By the later, fuller set of those repeats, about one in nine distances between the minima, and one in seven Huang–Rhys factors, moved by 10% or more. Searching 26 crossings in all coordinates changed their barriers by about 20% of their mean, and lowered 5 by over 0.1 eV. In a small cell, VASP's HSE06 repeated 172 sums of the two relaxation energies to 0.3% of their mean in the wider gaps, and to 0.5% in the narrower. In one more it ended in another electronic state, and was 55% higher. A barrier that rests on an extended curve is rough. Searching 61 defects again, with three times the random moves, found a lower state at 7 of their 183 stable charges (4%).", "definitions": "Q is the mass-weighted distance along the straight line from the higher charge's minimum (x = 0) to the lower's (x = 1). A charge's relaxation energy is its energy at the other's structure above its own minimum. Its phonon energy is from the cell's curvature along Q about that minimum, and its Huang–Rhys factor counts the phonons in its relaxation. A barrier on the curves is the least classical energy at which the two states meet, with the carrier at its band's edge. Tunnelling or a crossing off the line can make a real activation energy far lower, and a repulsive centre's field adds to it. Marcus's is (released − λ)²/4λ, for the mean relaxation energy λ, where the two are within twofold. A capture is inverted if it releases more than the final charge's relaxation energy. Light's energies are vertical ones, between the level and that band's edge. They're given where they lie in the gap and both charges keep the carrier on the defect, and don't show that it glows. A width is at half height, for a Gaussian. It takes one vibration along the line for all those in the cell, and so is narrower than they would give wherever soft and stiff ones both take part. A cross-section is for direct capture by many phonons alone, into one final structure, and is the coefficient over √(3kT/m), with the density-of-states mass. It leaves out capture through excited or hydrogen-like states, other vibrations, Auger capture and light, so a real one can be far larger. The carrier is taken to be in its band, though many oxides trap holes by themselves. A host's atom between the sites, with an empty site beside it, has sometimes just swung aside by about 1 Å, with its bonds whole. A small v is a vacancy.", "notes_with_values_in_HSE06_unless_they_name_another_method": ["Some of these results are doubtful; see the notes after them."], "band_gap_eV": {"HSE06": 5.59, "DD-r²SCAN": 6.65, "HISS": 6.62, "r²SCAN": 4.91}, "level_above_valence_band_eV": {"HSE06": 3.75, "DD-r²SCAN": 4.24, "HISS": 4.29, "r²SCAN": 3.15}, "distance_between_the_minima_u½Å": {"HSE06": 1.6, "DD-r²SCAN": 1.61, "HISS": 1.62, "r²SCAN": 1.59}, "longest_move_of_an_atom_Å": {"HSE06": 0.12, "DD-r²SCAN": 0.12, "HISS": 0.12, "r²SCAN": 0.12}, "part_of_each_relaxation_energy_from_ions_beyond_the_cell_eV": 0.2, "states": [{"charge": 1, "net_spin_μB": 0, "structure_in_HSE06": "One Y lies on a 4-fold site of Al, with 4 N at 2.14 to 2.85 Å. A 4-fold site of N is empty, 1.72 Å from the Y.", "relaxation_energy_eV": {"HSE06": 0.77, "DD-r²SCAN": 0.81, "HISS": 0.84, "r²SCAN": 0.76}, "phonon_energy_meV": {"HSE06": 43, "DD-r²SCAN": 44, "HISS": 45, "r²SCAN": 43}, "Huang_Rhys_factor": {"HSE06": 15.0, "DD-r²SCAN": 16.0, "HISS": 16.0, "r²SCAN": 15.0}}, {"charge": 0, "net_spin_μB": 1, "structure_in_HSE06": "One Y lies on a 4-fold site of Al, with 4 N at 2.16 to 2.85 Å. A 4-fold site of N is empty, 1.66 Å from the Y.", "relaxation_energy_eV": {"HSE06": 0.77, "DD-r²SCAN": 0.81, "HISS": 0.83, "r²SCAN": 0.76}, "phonon_energy_meV": {"HSE06": 44, "DD-r²SCAN": 45, "HISS": 46, "r²SCAN": 44}, "Huang_Rhys_factor": {"HSE06": 15.0, "DD-r²SCAN": 15.0, "HISS": 15.0, "r²SCAN": 14.0}}], "electron_capture": {"reaction": "Y_Al–v_N(+1) + e⁻ → Y_Al–v_N(0)", "centre": "attractive", "energy_released_eV": {"HSE06": 1.84, "DD-r²SCAN": 2.41, "HISS": 2.33, "r²SCAN": 1.76}, "barrier_rests_on_an_extended_curve_in": "HSE06, DD-r²SCAN, HISS and r²SCAN", "barrier_on_the_curves_eV": {"HSE06": 0.44, "DD-r²SCAN": 0.77, "HISS": 0.66, "r²SCAN": 0.41}, "Marcus's_barrier_eV": {"HSE06": 0.37, "DD-r²SCAN": 0.79, "HISS": 0.67, "r²SCAN": 0.33}, "emitted_light_eV": {"HSE06": 1.07, "DD-r²SCAN": 1.6, "HISS": 1.5, "r²SCAN": 1.0}, "its_width_at_0_K_eV": {"HSE06": 0.48, "r²SCAN": 0.47}, "absorbed_light_that_frees_the_carrier_eV": {"HSE06": 2.62, "DD-r²SCAN": 3.23, "HISS": 3.16, "r²SCAN": 2.51}, "doubts_on_the_cross_section": "With the coupling at Y_Al–v_N(+1) instead, HSE06 gives 3.3e-20 cm². An attractive centre often captures much faster through its hydrogen-like states.", "direct_multiphonon_cross_section_at_300_K_cm²": {"HSE06": 1.6e-18, "DD-r²SCAN": 5.4e-21, "HISS": 2.6e-20, "r²SCAN": 3.2e-18}, "its_range_among_the_hybrids_in_decades": 2.5, "in_HSE06": {"coupling_eV_per_u½Å": 0.0091, "coupling_taken_at": "Y_Al–v_N(0)", "Sommerfeld_factor_at_300_K": 11.0, "coefficient_at_300_K_cm³_per_s": 3.4e-11, "cross_section_cm²": {"150 K": 1.4e-18, "450 K": 2.9e-18}, "its_activation_energy_near_300_K_eV": 0.02}}, "hole_capture": {"reaction": "Y_Al–v_N(0) + h⁺ → Y_Al–v_N(+1)", "centre": "neutral", "energy_released_eV": {"HSE06": 3.75, "DD-r²SCAN": 4.24, "HISS": 4.29, "r²SCAN": 3.15}, "barrier_on_the_curves_eV": {"HSE06": "over 2.5", "DD-r²SCAN": "over 2.5", "HISS": "over 2.5", "r²SCAN": 2.22}, "Marcus's_barrier_eV": {"HSE06": "over 2.5", "DD-r²SCAN": "over 2.5", "HISS": "over 2.5", "r²SCAN": 1.89}, "emitted_light_eV": {"HSE06": 2.98, "DD-r²SCAN": 3.42, "HISS": 3.45, "r²SCAN": 2.39}, "its_width_at_0_K_eV": {"HSE06": 0.51, "DD-r²SCAN": 0.52, "HISS": 0.53, "r²SCAN": 0.51}, "absorbed_light_that_frees_the_carrier_eV": {"HSE06": 4.52, "DD-r²SCAN": 5.05, "HISS": 5.12, "r²SCAN": 3.91}, "doubts_on_the_cross_section": "In HSE06 the capture releases over three times its relaxation energy, where one vibration gives far too little, and other routes usually take over.", "direct_multiphonon_cross_section_at_300_K_cm²": {"HSE06": "under 1e-24", "DD-r²SCAN": "under 1e-24", "HISS": "under 1e-24", "r²SCAN": "under 1e-24"}, "in_HSE06": {"coupling_eV_per_u½Å": 0.014, "coupling_taken_at": "Y_Al–v_N(+1)", "Sommerfeld_factor_at_300_K": 1.0}}, "agreement_between_methods": {"the_level_lies": {"in the gap's upper half": "HSE06, DD-r²SCAN, HISS and r²SCAN"}, "the_lower_barrier_on_the_curves_is": {"the electron's": "HSE06, DD-r²SCAN, HISS and r²SCAN"}, "the_electron's_capture_is": {"inverted": "HSE06, DD-r²SCAN, HISS and r²SCAN"}, "the_hole's_capture_is": {"inverted": "HSE06, DD-r²SCAN, HISS and r²SCAN"}, "range_of_λ_among_the_hybrids_as_percent_of_its_mean": 7}, "atoms_in_HSE06": {"orbital_that_takes_the_carrier": "By Löwdin's projections at x = 0.5 and one k-point, which can make like atoms differ, it has 32% on Y1 (mostly d), 19% on Al3 (mostly p), 7% on Al1 (mostly p) and 6% on Al2 (mostly p), and 3% on the half of the atoms that is furthest from the defect.", "bonds_and_near_distances_that_change_most_Å_from_+1_to_0": ["Al1–Al2 3.168 → 2.966", "Al3–Y1 3.069 → 2.927", "Al2–Y1 3.100 → 2.994", "N3–Y1 2.188 → 2.257", "Al6–N4 1.988 → 1.932", "N8–Al1 1.884 → 1.930", "N7–Al2 1.882 → 1.928", "Al5–N6 1.909 → 1.872", "Al4–N5 1.908 → 1.872"], "shortest_distances_between_a_vacancy's_neighbours_Å": ["Al–Y 3.07 → 2.93 (3.07 in the perfect crystal)", "Al–Y 3.09 → 2.99 (3.11 in the perfect crystal)", "Al–Y 3.10 → 2.99 (3.11 in the perfect crystal)", "Al–Al 3.17 → 2.97 (3.11 in the perfect crystal)", "Al–Al 3.20 → 3.18 (3.07 in the perfect crystal)", "Al–Al 3.20 → 3.19 (3.07 in the perfect crystal)"], "columns": "atom | place at x = 0, in Å from the defect's middle | move to x = 1, in Å | moments at x = 0 and 1, in μB", "nearest_atoms": ["Y1 | -0.72 0.42 0.23 | 0.04 -0.03 -0.07 | 0.00 0.27", "Al1 | 2.37 0.46 0.34 | -0.07 -0.08 0.07 | 0.00 0.08", "Al2 | 0.79 -2.29 0.34 | 0.03 0.10 0.06 | 0.00 0.08", "Al3 | 0.80 -0.46 -2.29 | -0.04 0.02 0.04 | 0.00 0.18", "N1 | -2.57 -0.52 -0.30 | -0.01 -0.01 -0.01 | 0.00 0.00", "N2 | -0.84 2.49 -0.30 | 0.00 0.01 -0.01 | 0.00 0.00", "N3 | -0.83 0.48 2.42 | 0.01 0.00 -0.01 | 0.00 0.02", "N4 | -0.81 0.47 -2.61 | -0.05 0.03 -0.07 | 0.00 0.05", "N5 | 0.72 -2.19 2.23 | 0.01 -0.05 0.07 | 0.00 0.04", "N6 | 2.26 0.47 2.23 | 0.05 0.02 0.08 | 0.00 0.04", "N7 | -0.82 -3.06 -0.24 | 0.03 0.03 0.02 | 0.00 0.00", "N8 | 2.24 2.24 -0.24 | -0.01 -0.04 0.02 | 0.00 0.00", "Al4 | 2.28 -3.11 2.84 | 0.01 -0.01 0.02 | 0.00 0.01", "Al5 | 3.83 -0.42 2.85 | 0.02 0.00 0.03 | 0.00 0.01", "Al6 | -0.84 0.48 -4.60 | -0.01 0.01 -0.02 | 0.00 0.01"]}, "curves_in_HSE06": {"columns": "x | Q in u½Å | the cell's energy in eV above its own minimum, of Y_Al–v_N(+1) | of Y_Al–v_N(0). Brackets mark a point that the curve leaves out, as one charge's electrons are changing their state there or before it, and a dash one that wasn't obtained.", "points": ["-2.17 | -3.48 | 2.595 | –", "-1.59 | -2.54 | 1.397 | –", "-1.03 | -1.65 | 0.597 | –", "-0.50 | -0.79 | 0.138 | (0.980)", "0.00 | 0.00 | 0.000 | 0.570", "0.25 | 0.40 | 0.036 | 0.325", "0.50 | 0.80 | 0.142 | 0.146", "0.75 | 1.20 | 0.322 | 0.037", "1.00 | 1.60 | 0.573 | 0.000", "1.49 | 2.38 | 1.276 | 0.145", "1.99 | 3.18 | 2.295 | 0.607", "2.49 | 3.98 | 3.625 | 1.407", "3.01 | 4.82 | 5.330 | 2.609"]}, "repeats": {"HSE06_in_72_sites_at_one_k_point": {"level_above_valence_band_eV": 3.72, "distance_u½Å": 1.59, "relaxation_energies_eV": [0.77, 0.77], "barriers_eV": {"hole": "over 2.5"}, "sum_of_that_cell's_own_two_relaxation_energies_at_those_structures_eV": {"HSE06 in our DFT code": 1.016, "HSE06 in VASP 6.6.1, at 600 eV": 1.018, "the RPA on HSE06's orbitals, in our DFT code, for which one k-point is rough, above all in a narrow gap": 1.031}}, "HSE06_in_320_sites_at_one_k_point": {"level_above_valence_band_eV": 3.76, "distance_u½Å": 1.71, "relaxation_energies_eV": [0.77, 0.77], "barriers_eV": {"hole": "over 2.5"}, "cross_sections_at_300_K_cm²": {"electron": 1.7e-18, "hole": "under 1e-24"}}}, "host_crystal": {"primitive_cell_Å": ["3.1071 0.0000 0.0000", "-1.5536 2.6908 0.0000", "0.0000 0.0000 4.9789"], "supercell_matrix": [[-4, 0, 0], [1, -2, 2], [2, 5, 0]], "nearest_image_Å": 12.4, "means_over_directions_in_r²SCAN": {"optical_permittivity": 4.24, "static_permittivity": 8.23, "mean_longitudinal_optical_phonon_meV": 113}, "masses_of_one_band_and_valley_in_HSE06": {"electron": {"density_of_states": 0.3, "harmonic_mean": 0.3}, "hole": {"density_of_states": 1.6, "harmonic_mean": 0.64}}}, "notes_on_the_results": {"notes_with_values_in_HSE06_unless_they_name_another_method": ["In DD-r²SCAN and HISS the carrier changes its orbital on the defect between the minima. The curves keep to one orbital, so barriers beyond that change are less sure."]}, "run_times": ["HSE06 relaxation and search for lower electronic states in our DFT code, 3 runs (159 atoms): 16 to 19 s each on one H100.", "HSE06 in our DFT code: both charges' relaxations, the points of both curves, and the searches for lower electronic states, 3 runs (71 to 319 atoms): 70 to 305 s each on one H100.", "HSE06 relaxation of the perfect supercell, and band edges in the primitive cell, in our DFT code, 3 runs (72 to 320 atoms): 11 to 24 s each on one H200.", "HSE06 electron–phonon couplings with the band edges in our DFT code, 2 runs (159 to 319 atoms): 90 to 248 s each on one H100.", "DD-r²SCAN in our DFT code: both charges' relaxations, the points of both curves, and the searches for lower electronic states (159 atoms): 204 s on one H100.", "DD-r²SCAN relaxation of the perfect supercell, and band edges in the primitive cell, in our DFT code (160 atoms): 17 s on one H200.", "HISS in our DFT code: both charges' relaxations, the points of both curves, and the searches for lower electronic states (159 atoms): 191 s on one H100.", "HISS relaxation of the perfect supercell, and band edges in the primitive cell, in our DFT code (160 atoms): 34 s on one H200.", "r²SCAN in our DFT code: both charges' relaxations, the points of both curves, and the searches for lower electronic states (159 atoms): 639 s on 32 vCPUs (AMD EPYC 9755).", "r²SCAN relaxation of the perfect supercell, and band edges in the primitive cell, in our DFT code (160 atoms): 12 s on one H200.", "two points in the RPA on HSE06's orbitals in our DFT code, in the small cell, 2 runs (71 atoms): 80 to 143 s each on one H100."]}